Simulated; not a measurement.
{"formula": "Nd3CoAlS7", "space_group": "P6_3", "property": "phonon spectrum", "method": {"name": "harmonic phonons by finite displacements in r²SCAN", "program": "Our DFT code for the forces and phonopy 4.13 for the interpolation, with our own scripts for the force constants and sums"}, "notes": ["The force constants are from frozen waves at 8 distinct wavevectors, on a superlattice that is at least 12 Å across.", "Its magnetic state has less symmetry than its space group, as has any distortion that comes with it, which can split modes, and where it makes two kinds of one named point, the softer is listed.", "The zone's boundary is listed only where a wave doubles the cell.", "The dispersion's lines are in the reciprocal axes of the conventional cell, and run from Γ up to the wave that doubles the primitive cell. A point with * is interpolated, which is least sure for the lowest branches, and can make a real mode imaginary. The moments make some equivalent directions unlike. Each line is only one of those, and its indices don't say which. Without the LO–TO splitting, its longitudinal modes may be too low at ζ = 0, and any interpolated point is less sure.", "A negative frequency is an imaginary one.", "Our tests of these vibrations against measurement had no crystal with a partly filled 4f shell in the core.", "The remaining notes are on the crystal's structure and ground state.", "Nd is calculated as trivalent, with its 4f electrons held in the core, so their moment and levels are left out. Its PAW file is pslibrary's, regenerated with an added f projector that was set by agreement with VASP.", "r²SCAN can choose the wrong magnetic order, or give one to a crystal that really has none."], "caution": "Some of these results are doubtful; see the notes after them.", "values": {"has_imaginary_modes": null, "most_imaginary_frequency_cm-1": null, "most_imaginary_at": null, "highest_frequency_cm-1": null, "optical_frequencies_at_gamma_cm-1": null, "frequencies_at_zone_boundary_cm-1": null, "dispersion_cm-1": null, "density_of_states": null, "mean_frequency_cm-1": null, "zero_point_energy_meV_per_atom": null, "vibrational_entropy_J_per_K_mol_atoms": null, "isochoric_heat_capacity_J_per_K_mol_atoms": null}, "structure": {"cell": {"a": 9.903, "c": 6.196}, "sites": [["Nd", "6c", 0.153, 0.3765, 0], ["Co", "2a", 0, 0, 0.3145], ["Al", "2b", "1/3", "2/3", 0.4237], ["S", "2b", "1/3", "2/3", 0.7826], ["S", "6c", 0.0961, 0.23, 0.5806], ["S", "6c", 0.095, 0.5719, 0.278]], "relaxed_in": "r²SCAN", "starting_structure": "a calculated one from the Materials Project"}, "ground_state": {"method": "r²SCAN", "program": "our DFT code", "energy_above_hull_meV_per_atom": 12, "magnetic_order_without_4f_moments": "antiferromagnetic", "kind_of_order_is_decided_in_this_method": false}, "notes_on_the_results": {"notes": ["Harmonic force constants are symmetric, but those from this crystal's frozen waves depart from that by up to 1.8 eV/Å², where under 0.01 is usual. So the waves' forces are unsound, perhaps because the electrons didn't keep one state as the atoms moved, and they don't show whether the crystal would distort. None of the spectrum's numbers counts as a value.", "No Born charges could be had, so the LO–TO splitting is left out near Γ, and the top of each band of modes may be too low. So may the highest frequency, and any gap between the bands may be too wide or not be real.", "There are imaginary modes at 4 of the 8 wavevectors that were calculated. The lowest calculated mode is 398i cm⁻¹ at M. It has 43% of its kinetic energy on Co, 41% on S and 15% on Nd. Co moves furthest.", "The sums over the modes don't count as values, since they need every mode to be real. With every imaginary mode, which is 2.0% of all, taken as a real one of the same size, the sums over the zone give a mean frequency of 206 cm⁻¹, a zero-point energy of 38.2 meV per atom, and at 298 K an entropy of 30.5 and a heat capacity of 22.6 J/(K·mol of atoms). The lowest gap in the spectrum runs from 312 to 358 cm⁻¹.", "In a magnet with a gap, an imaginary mode of over half the spectrum's highest frequency may mean that the electrons' calculated state is itself unstable, or nearly so, to another order of charges or orbitals. Its size may then be far off, and it needn't show that the real crystal distorts.", "The forces are those of its calculated antiferromagnetic order at 0 K.", "The remaining notes are on the crystal's structure and ground state.", "In its magnetic order, a distortion shifts atoms by up to 0.02 Å, which is averaged out in the structure that is given.", "Without a U, the gap in r²SCAN of a compound with moments on an open d shell can be several times too narrow."], "on_the_method": {"known_error": "This calculation's forces are unsound, so the errors that the method had in our tests don't apply to it."}}, "run_times": {"this_property": ["Our DFT code, r²SCAN single point, 184 runs (spin-polarised): from 3.8 min (48 atoms, 64 k-points) to 22 min (96 atoms, 32 k-points) on 16 vCPUs (AMD EPYC), summing to 26 h.", "Our DFT code, r²SCAN single point, 141 runs (96 atoms, 32 k-points, spin-polarised): 7.0 to 17 min each on 32 vCPUs, summing to 26 h.", "Our DFT code, PBEsol+U single point, 5 runs (48 atoms, spin-polarised): from 91 s (12 k-points) to 14 min (48 k-points) on 16 vCPUs (AMD EPYC), summing to 23 min.", "Our DFT code, PBEsol+U search for the lowest filling of the orbitals, 2 runs (48 atoms, 4 k-points, spin-polarised, light settings): 2.0 to 2.9 min each on 16 vCPUs (AMD EPYC).", "Our DFT code, PBEsol+U relaxation, 4 runs (48 atoms, spin-polarised): from 20 min (40 k-points, 2 steps) to 30 min (24 k-points, 8 steps) on 16 vCPUs (AMD EPYC), summing to 1.7 h.", "Our DFT code, PBEsol+U single point with band energies, 2 runs (48 atoms, 40 k-points, spin-polarised): 8.0 min (bands at 31 k-points) and 9.8 min (bands at 82 k-points) on 16 vCPUs (AMD EPYC).", "Our DFT code, PBEsol+U DFPT permittivity and Born charges with their ground state (48 atoms, 40 k-points, spin-polarised): 4.0 h on 32 vCPUs (Intel Xeon).", "phonopy, phonon spectrum and thermal properties from given force constants (24 atoms): 2 s on 4 vCPUs (AMD EPYC).", "phonopy, phonon density of states from given force constants (24 atoms): 1 s on 4 vCPUs (AMD EPYC).", "phonopy, phonon dispersion from given force constants (24 atoms): 1 s on 4 vCPUs (AMD EPYC).", "Together these used 1416 vCPU-hours."]}}